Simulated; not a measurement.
{"formula": "C16H20N2", "space_group": "P2_1/c", "property": "Bader charges", "method": {"name": "r²SCAN+rVV10, with Bader's analysis of the density", "program": "our DFT code", "known_error": "In our tests on over 100 crystals, our DFT code's and VASP's mean charges of an element differed by 0.01 e in the median, and by about 0.3 e at most, in perchlorates, where our DFT code's match a calculation with all the electrons."}, "notes": ["Sites are numbered by element in the order of the structure's list, and are given only where an element's atoms differ by 0.05 e or more.", "A Bader charge is not an oxidation state: in a salt it's usually smaller, and in an alloy it also counts how the atoms share the space.", "Our own script averages the atoms' charges, and gives any maximum of the density on a bond between two like atoms of a non-metal or metalloid to those atoms.", "The remaining notes are on the crystal's structure and ground state.", "In a crystal of molecules, the gap in r²SCAN+rVV10 was typically 35 to 45% narrower than by G₀W₀ in our tests."], "values": {"mean_charges_e": {"C": 0.12, "H": 0.03, "N": -1.27}, "charges_of_unlike_sites_e": {"C1": -0.05, "C2": -0.05, "C3": -0.05, "C4": -0.06, "C5": -0.05, "C6": 0.45, "C7": 0.35, "C8": 0.39}, "mean_basin_volumes_Å3": {"C": 10.3, "H": 6.5, "N": 11.1}}, "structure": {"cell": {"a": 6.262, "b": 9.928, "c": 10.252, "beta": 91.95}, "sites": [["C", "4e", 0.0376, 0.1864, 0.2878], ["C", "4e", 0.0444, 0.1947, 0.1524], ["C", "4e", 0.1073, 0.6236, 0.422], ["C", "4e", 0.1146, 0.6087, 0.152], ["C", "4e", 0.2614, 0.5458, 0.3639], ["C", "4e", 0.2686, 0.5356, 0.2268], ["C", "4e", 0.4109, 0.6036, 0.7489], ["C", "4e", 0.4331, 0.0559, 0.5305], ["H", "4e", 0.1053, 0.6274, 0.5275], ["H", "4e", 0.1518, 0.2432, 0.3479], ["H", "4e", 0.1162, 0.6076, 0.0464], ["H", "4e", 0.1645, 0.2557, 0.1071], ["H", "4e", 0.2732, 0.0557, 0.4847], ["H", "4e", 0.3207, 0.5276, 0.6924], ["H", "4e", 0.3005, 0.6556, 0.8112], ["H", "4e", 0.3744, 0.0096, 0.9253], ["H", "4e", 0.4738, 0.678, 0.681], ["H", "4e", 0.5044, 0.1538, 0.509], ["N", "4e", 0.4204, 0.0432, 0.6705]], "relaxed_in": "r²SCAN+rVV10", "starting_structure": "a measured one from the Crystallography Open Database"}, "ground_state": {"method": "r²SCAN+rVV10", "program": "our DFT code", "energy_above_hull_meV_per_atom": 145, "magnetic_order": "none"}, "notes_on_the_results": {"notes": ["The remaining notes are on the crystal's structure and ground state.", "Its volume ends 7% smaller than in the measured structure from which it began. The calculation leaves out thermal and zero-point expansion."]}, "run_times": {"this_property": ["Our DFT code, r²SCAN+rVV10 single point with Bader charges (76 atoms, 60 k-points): 30 s on 16 vCPUs (AMD EPYC)."]}}